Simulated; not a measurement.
{"formula": "Hf2ON2", "space_group": "P1", "property": "point defect", "of": {"defect": "C on N's site", "site": ["N", "1a", 0.5003, 0.2602, 0.0321]}, "method": {"name": "r²SCAN supercell at one k-point, searched from several starting structures in PBEsol, relaxed in VASP, given its energies by single points in our DFT code, corrected for its size, and set against HSE06's band edges", "program": "VASP 6.6.1 for the supercells' structures, with our DFT code for their energies, our DFT code for the band edges and the permittivity, and pydefect 0.10.1 for the correction", "known_error": "Twenty-four acceptors' levels were 0.26 eV from measured ones on average, and mostly too deep; formation energies were 0.5 eV off for Schottky and Frenkel pairs, nearly all in halides, and a like calculation of neutral oxygen vacancies was 0.8 eV off. All those tests but the oxygen vacancies' had VASP's energies for the supercells, and not our DFT code's. The cells weren't relaxed again in our DFT code, which would usually change the energies only slightly. A capture's relaxation and emission peak are more sensitive to that."}, "notes": ["Charges from +3 to −1 were calculated, in a supercell of 80 atoms whose images lie 10.0 Å apart. There, at one mean-value k-point, away from Γ, VASP relaxed 20 defect structures with PBEsol, and then, with r²SCAN, the best at each charge that the defect held. A relaxation stops, often at its first step in the second functional, once it is predicted to gain under 4 meV more in the first or 8 meV in the second, and that gain is counted. One that runs out of steps may have up to 50 meV left. The size correction (after Kumagai and Oba) uses a static permittivity of 24 to 26 by axis. Of three sites it is on the one that is lowest at a charge of −1, by 0.08 and 0.10 eV in PBEsol. Its other charges were started only there, and on another site its levels may differ. Of the 16 sites that N has, only three were calculated.", "No charge more positive than +3 was calculated, though it may reach one, so a level may be missing, and the formation energy too high. Only the nearest neighbours are listed, so longer bonds may be left out. HSE06 often makes so wide a gap too narrow, by a few tenths of an eV or, in the widest, by over 2 eV, so levels may lie further from one edge or both than is given, and one just inside the true gap may be missed. The edges' error also passes into the formation energies of charged states, and of those with a shallow or localised carrier.", "The remaining notes are on the crystal's structure and ground state.", "The gap in r²SCAN is typically 20 to 30% too narrow, by our tests."], "caution": "The crystal's structure or ground state is in some doubt; see the notes after the results.", "structure": {"cell": {"a": 8.684, "b": 8.703, "c": 8.708, "alpha": 109.33, "beta": 109.51, "gamma": 109.39}, "sites": [["Hf", "1a", 0, 0, 0], ["Hf", "1a", 0.0101, 0.5, 0.5016], ["Hf", "1a", 0.036, 0.2511, 0.7815], ["Hf", "1a", 0.2265, 0.4716, 0.2614], ["Hf", "1a", 0.2621, 0.2144, 0.4668], ["Hf", "1a", 0.2725, 0.7152, 0.9689], ["Hf", "1a", 0.3003, 0.0375, 0.7523], ["Hf", "1a", 0.4831, 0.7432, 0.7117], ["Hf", "1a", 0.5101, 0.001, 0.4894], ["Hf", "1a", 0.5303, 0.5073, 0.0077], ["Hf", "1a", 0.5488, 0.2533, 0.2856], ["Hf", "1a", 0.7275, 0.9585, 0.2493], ["Hf", "1a", 0.7551, 0.7825, 0.5299], ["Hf", "1a", 0.7696, 0.2968, 0.0369], ["Hf", "1a", 0.7929, 0.5306, 0.7409], ["Hf", "1a", 0.9803, 0.7546, 0.2206], ["O", "1a", 0.0552, 0.9895, 0.766], ["O", "1a", 0.0639, 0.7807, 0.0134], ["O", "1a", 0.2375, 0.7772, 0.7392], ["O", "1a", 0.2675, 0.2704, 0.7287], ["O", "1a", 0.2849, 0.238, 0.2262], ["O", "1a", 0.2885, 0.5127, 0.0482], ["O", "1a", 0.5558, 0.0291, 0.7769], ["O", "1a", 0.7884, 0.2304, 0.2672], ["N", "1a", 0.0089, 0.4627, 0.7349], ["N", "1a", 0.024, 0.5448, 0.2754], ["N", "1a", 0.2409, 0.9575, 0.475], ["N", "1a", 0.2532, 0.4657, 0.5156], ["N", "1a", 0.4645, 0.9669, 0.2257], ["N", "1a", 0.4765, 0.727, 0.45], ["N", "1a", 0.5003, 0.2602, 0.0321], ["N", "1a", 0.5177, 0.7343, 0.9622], ["N", "1a", 0.5436, 0.2743, 0.5446], ["N", "1a", 0.7433, 0.4907, 0.9544], ["N", "1a", 0.7447, 0.7663, 0.7746], ["N", "1a", 0.7518, 0.7271, 0.2706], ["N", "1a", 0.7752, 0.5336, 0.4843], ["N", "1a", 0.7886, 0.047, 0.5361], ["N", "1a", 0.9653, 0.2254, 0.984], ["N", "1a", 0.9786, 0.0157, 0.2351]], "relaxed_in": "r²SCAN", "starting_structure": "a calculated one from the Materials Project"}, "values": {"host_band_gap_eV": 3.16, "stable_charges": [3, -1], "further_charges_may_be_stable": true, "transition_levels": [{"charges": "+3/-1", "above_valence_band_eV": 1.08, "below_conduction_band_eV": 2.08}], "formation_energy_with_fermi_level_at_valence_band_top_eV": {"+3": -0.28, "+2": null, "+1": null, "0": 3.03, "-1": 4.04}, "formation_energy_with_fermi_level_in_mid_gap_eV": 2.46, "growth_for_these_energies": {"favours_the_defect": "most", "chemical_potentials_from_elements_at_0_K_eV": {"C": 0.0, "N": -1.48}, "in_equilibrium_with": ["elemental C", "solid Hf₃N₄ from the Materials Project", "solid Hf₂CN from our own calculations"]}, "capture_of_a_carrier": {"charge_before": 0, "captures": "electron", "zero_phonon_line_eV": 2.15, "relaxation_energy_eV": 0.73, "mean_phonon_energy_meV": 53, "huang_rhys_factor": null, "classical_barrier_to_nonradiative_capture_eV": null, "emission_peak_if_radiative_eV": 1.42, "emission_width_at_300_K_eV": 0.53}}, "ground_state": {"method": "r²SCAN", "program": "our DFT code", "energy_above_hull_meV_per_atom": 6, "magnetic_order": "none"}, "notes_on_the_results": {"notes": ["Aligned by the mean electrostatic potential, HSE06's valence-band top lies 0.46 eV below r²SCAN's, and its conduction-band bottom 0.25 eV above r²SCAN's, whose gap is 2.45 eV with the supercell's settings. These values leave out spin–orbit coupling, which hardly changes the ground state's gap. Unless it is said below, a deep level stays put while those edges move, so its depth changes by that edge's shift.", "The formation energies and levels are from single points in our DFT code with r²SCAN, at the same k-point, on the structures that VASP relaxed: the perfect cell's and the defect's at charges of +3, +2, +1, 0 and −1, and also as the trapped hole distorts it. The elements' energies are our DFT code's too, as the chemical potentials are. The structures, the spins, the orbitals that decide which states count and the relaxation that follows a capture are VASP's. So are r²SCAN's own gap and band edges above.", "The level (+3/−1) takes more than one electron at once, but a charge between may be stable, so a negative U isn't shown.", "At a charge of −1, it has 4 Hf at 2.12 to 2.23 Å, where N had 4 Hf at 2.13 to 2.24 Å. At a charge of +3, it has 1 N at 1.33 Å and 2 Hf at 2.27 to 2.30 Å, where N had 4 Hf at 2.13 to 2.24 Å (of which 2 Hf are now 2.36 to 2.40 Å away), and lies 0.3 Å off the site, and one N atom has moved 1.2 Å towards the defect's site.", "At a charge of +1 it or the atoms near it can rearrange, but the best such structure that was found didn't come out stable: it has 1 N at 1.52 Å and 4 Hf at 2.15 to 2.24 Å, where N had 4 Hf at 2.13 to 2.24 Å, and one N atom has moved 1.4 Å towards the defect's site.", "These energies put the crystal 3 meV per atom above its competing phases of other formulas, which is within the functional's error, so it is taken as level with them, which narrows the chemical potentials' range or fixes them.", "At a charge of 0 the defect can capture an electron from the conduction-band bottom, which frees 2.15 eV. The atoms then move, by 2.1 amu^½ Å in mass-weighted distance, and give 0.73 eV to phonons, so the emission peaks at 1.42 eV. Of that relaxation, 0.22 eV is the correction for the cell's size, mostly for the ions' polarisation beyond it. The motion and its forces are only those within the cell. By the forces that set off that motion, the phonons' mean energy is 53 meV. That makes the band 0.46 eV wide at half its height in the cold, and 0.53 eV at 300 K. The classical barrier to capture and the Huang–Rhys factor are too sensitive to the small forces that were left on the initial structure to be given. Any error in HSE06's gap passes into these energies. This capture is at the level (0/−1), 1.01 eV above the valence-band top and 2.15 eV below the conduction-band bottom. That isn't among the levels above, since the state at a charge of 0 misses being stable by 0.07 eV where it comes nearest. In that state, with one unpaired electron and 49% of the atoms' spin on one C, it has 4 Hf at 2.19 to 2.31 Å, where N had 4 Hf at 2.13 to 2.24 Å. Stiff modes rule the phonons' mean energy, so a Huang–Rhys factor made from it would be a lower bound. In our tests in GaN, this method's emission peaks were 0.15 to 0.9 eV too low.", "N₂ and O₂ are taken as no richer than at 1000 K and 1 bar, and all else is at 0 K. With the Fermi level near enough to the valence-band top its energy is below zero, so it would form until it had pushed the Fermi level back.", "With two or more holes, this defect may have a lower structure than the search found, since the atoms around it can then bond or move in more ways than were tried. So the values that this is likeliest to change aren't given, and the others are for the structures that were found.", "The remaining notes are on the crystal's structure and ground state.", "The crystal lies 6 meV per atom above another structure of this formula, one from the Materials Project in space group P1 too but with its atoms arranged differently."]}, "run_times": {"this_property": ["Our DFT code, r²SCAN single point (40 atoms, 3×3×3 k-mesh): 17 s on 16 vCPUs (AMD EPYC).", "Our DFT code, HSE06 single point with band energies (40 atoms, 3×3×3 k-mesh, bands at 3 k-points): 11 min on 32 vCPUs (Intel Xeon).", "Our DFT code, r²SCAN single point with band energies (40 atoms, 48 k-points, bands at 4 k-points): 1.7 min on 16 vCPUs (Intel Xeon).", "Our DFT code, r²SCAN DFPT Γ-point phonons, permittivity and Born charges with their ground state (40 atoms, 3×3×3 k-mesh, further k-points of its own for the field's response): 9.5 min on 16 vCPUs (AMD EPYC).", "pydefect, finite-size charge corrections, 30 runs: 2 to 5 s each on 4 vCPUs, summing to 78 s.", "Our DFT code, r²SCAN single point, 7 runs (80 atoms, 1 k-point): from 57 s to 2.7 min (both of those: charged cell) on 4 vCPUs (Intel Xeon), summing to 12 min.", "Our DFT code, r²SCAN single point with band energies (40 atoms, 48 k-points, bands at 12 k-points): 3.6 min on 4 vCPUs (Intel Xeon).", "Its runs, timed or not, include those on the perfect crystal, and any on an element, but not those behind its hull of competing phases."]}}